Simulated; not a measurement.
{"formula": "La3Co2Ni4", "space_group": "C2/m", "property": "magnetic ground state among collinear orders", "method": {"name": "r²SCAN", "program": "dft", "known_error": "On metals of V to Ni other than oxides and halides in our tests, it told rightly whether a magnet has a net moment or is an antiferromagnet in 82 of 96, made strong magnets' net moments 14% too large on average, and gave moments to 13 of 22 that have no magnetic order. Its competing phases and elements may have used any of our builds. Put on one zero, their energies agreed within 0.13 meV per atom in nine of ten, but about one magnetic run in fifty ended in another state."}, "notes": ["The moments are spins alone, and a site's is that within a sphere whose radius is about 0.4 of its atom's shortest bond.", "A label such as La2 counts that element's sites, in the structure's order.", "r²SCAN puts the magnetic metals Cr, Fe and Co too low in energy beside many of their compounds, so one that has been made can seem unstable, most of all where that element is among its competing phases.", "Plain r²SCAN's moments in the antiferromagnetic metals that we tested were about right where the measured ones are large, but 1 to 2 μB too high where those are about 2 μB or less. Plain r²SCAN also gives moments, small or large, to many metals that have no magnetic order."], "caution": "Some of these results are doubtful; see the notes after them.", "values": {"magnetic_order": "antiferromagnetic", "kind_of_order_is_decided_in_this_method": true, "net_moment_μB_per_formula_unit": 0.0, "site_moments_μB": {"La2": [0.04, -0.04], "Co": [1.63, -1.63], "Ni1": [0.61, -0.61], "Ni2": [0.31, -0.31]}, "list_of_orders": [{"order": "the ground state's order (spins opposed in none of the Ni1–Ni1 pairs at 2.42 Å, all of the Co–Ni1 pairs at 4.13 Å and all of the Co–Co pairs at 4.80 Å)", "energy_meV_per_magnetic_atom": -26}, {"order": "spins opposed in all of the Ni1–Ni1 pairs at 2.42 Å, none of the Co–Ni1 pairs at 4.13 Å and all of the Co–Co pairs at 4.80 Å", "energy_meV_per_magnetic_atom": -10.4}, {"order": "spins opposed in none of the Ni1–Ni1 pairs at 2.42 Å, all of the Co–Ni1 pairs at 4.13 Å and none of the Co–Co pairs at 4.80 Å", "energy_meV_per_magnetic_atom": -2.9}, {"order": "parallel spins", "energy_meV_per_magnetic_atom": 0}]}, "structure": {"cell": {"a": 10.827, "b": 4.038, "c": 8.122, "beta": 99.58}, "sites": [["La", "2a", 0, 0, 0], ["La", "4i", 0.3334, 0, 0.3291], ["Co", "4i", 0.3924, 0, 0.716], ["Ni", "4i", 0.0583, 0, 0.3843], ["Ni", "4i", 0.2794, 0, 0.9428]], "relaxed_in": "r²SCAN", "starting_structure": "a calculated one from the Alexandria database"}, "ground_state": {"method": "r²SCAN", "program": "dft", "energy_above_hull_meV_per_atom": 80}, "notes_on_the_results": {"notes": ["By their coarse meshes of k-points, the list's energies can be several meV off.", "Spins are parallel out to 4.04 Å, and opposed in all of the Co–Ni1 pairs at 4.13 Å and in none of the Co–Co pairs at 4.52 Å. That leaves out the Ni atoms with smaller moments.", "This is the lowest state found from 14 collinear starts. The list's distances and energies, per magnetic atom, are from rougher runs with fewer k-points, on the structure relaxed from parallel spins. With the two compared states relaxed and with the full k-points, this state lies 27 meV per magnetic atom below parallel spins. The list leaves out further states, from +4.0 up. The atoms that count as magnetic here are all of the Co and half of the Ni."]}}